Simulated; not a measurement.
{"formula": "BaZnOTe", "space_group": "P3m1", "property": "electric field gradients and quadrupole couplings", "method": {"name": "r²SCAN+rVV10", "program": "dft", "known_error": "In our tests on 74 crystals, 83 quadrupole couplings of various elements lay typically 10% from the measured ones, and within 25% four times in five, though small ones can be far off."}, "notes": ["The gradients are for atoms at rest. Vzz is the tensor's principal value of largest size. A coupling is the size of eQVzz/h, for the isotope's tabulated quadrupole moment Q (Stone, IAEA, INDC(NDS)-0833, 2021).", "Spin–orbit coupling is left out, which can move the gradients at and beside Te. In our tests it moved some heavy elements' by next to nothing, and Bi's in Bi₂Se₃ by over half.", "The remaining notes are on the crystal's structure and ground state.", "The gap of an oxide of Zn, Cd, In or tetravalent Sn in r²SCAN+rVV10 is often half the real one.", "With spin–orbit coupling a gap in r²SCAN+rVV10 is usually too narrow, so it needn't be nearer the real one than the gap without."], "structure": {"cell": {"a": 4.319, "c": 6.237}, "sites": [["Ba", "1a", 0, 0, 0], ["Zn", "1b", "1/3", "2/3", 0.4026], ["O", "1b", "1/3", "2/3", 0.0997], ["Te", "1c", "2/3", "1/3", 0.5599]], "relaxed_in": "r²SCAN+rVV10", "starting_structure": "a calculated one from the Alexandria database"}, "values": {"sites": {"Ba": {"Vzz_1e21_V_per_m2": 18.7, "asymmetry": 0.0, "isotope": "137Ba", "quadrupole_coupling_size_MHz": 107, "highest_NQR_line_MHz": 53.4}, "Zn": {"Vzz_1e21_V_per_m2": -7.45, "asymmetry": 0.0, "Vzz_axis": "along c (towards a neighbouring O)", "isotope": "67Zn", "quadrupole_coupling_size_MHz": 22.0, "highest_NQR_line_MHz": 6.59}, "O": {"Vzz_1e21_V_per_m2": 6.5, "asymmetry": 0.0, "isotope": "17O", "quadrupole_coupling_size_MHz": 4.03, "highest_NQR_line_MHz": 1.21}, "Te": {"Vzz_1e21_V_per_m2": -16.2, "asymmetry": 0.0}}}, "ground_state": {"method": "r²SCAN+rVV10", "program": "dft", "energy_above_hull_meV_per_atom": 48, "magnetic_order": "none"}, "notes_on_the_results": {"notes": ["The remaining notes are on the crystal's structure and ground state.", "Another structure of this formula, one from Alexandria in space group P6_3mc, lies 14 meV per atom below the crystal."]}, "run_times": {"this_property": ["r²SCAN+rVV10 single point with electric field gradients (4 atoms, 450 k-points): 12 s on 4 vCPUs (AMD EPYC)."]}}